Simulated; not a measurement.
{"formula": "CaLa3Pd8", "space_group": "R3m", "property": "plasma frequency and Fermi velocity", "method": {"name": "r²SCAN", "program": "The DFT code and BoltzTraP2 26.3.1", "known_error": "In our tests on 28 metals, its plasma frequencies missed the measured ones by 13% in the median and were mostly too high, most of all in the magnets Fe and FeSn, at 1.7 and 2.6 times the measured."}, "notes": ["BoltzTraP2 interpolated the bands from 663 irreducible k-points. The sums over the Fermi surface are at 300 K, without spin–orbit coupling. The plasma frequency is Drude's, unscreened. All electrons are taken to have one mean free path λ, which isn't calculated. Correlations that make electrons heavier are left out."], "structure": {"cell": {"a": 5.508, "c": 27}, "sites": [["Ca", "3a", 0, 0, 0], ["La", "3a", 0, 0, 0.1236], ["La", "3a", 0, 0, 0.5024], ["La", "3a", 0, 0, 0.6292], ["Pd", "3a", 0, 0, 0.3142], ["Pd", "3a", 0, 0, 0.8138], ["Pd", "9b", 0.1662, 0.8338, 0.397], ["Pd", "9b", 0.1666, 0.8334, 0.8974]], "relaxed_in": "r²SCAN", "starting_structure": "a calculated one from the Alexandria database"}, "values": {"plasma_frequency_eV": 2.97, "rms_fermi_velocity_1e5_m_per_s": 3.82, "resistivity_times_mean_free_path_1e-16_ohm_m2": 22.3, "lowest_plasma_frequency_eV": 2.96, "highest_plasma_frequency_eV": 3.01, "resistivity_times_mean_free_path_along_best_axis_1e-16_ohm_m2": 21.4, "resistivity_times_mean_free_path_along_worst_axis_1e-16_ohm_m2": 22.7}, "ground_state": {"method": "r²SCAN", "program": "dft", "energy_above_hull_meV_per_atom": 25, "magnetic_order": "none"}, "notes_on_the_results": {"notes": ["The plasma frequency is 2.96 eV in the ab plane and 3.01 along c, with a root mean square of 2.97. On their own k-mesh, these sums have 0.46 states per eV and atom at the Fermi level.", "The resistivity times λ is 22.7 × 10⁻¹⁶ Ω m² in the ab plane and 21.4 along c, with a harmonic mean of 22.3."]}, "run_times": {"this_property": ["r²SCAN single point with band energies (12 atoms, 196 k-points, bands at 42 k-points): 34 s on 4 vCPUs (AMD EPYC).", "r²SCAN single point with band energies, 6 runs (12 atoms, 196 k-points): from 16 s (bands at 98 k-points) to 57 s (bands at 663 k-points) on 16 vCPUs, summing to 3.9 min.", "BoltzTraP2, band interpolation and Boltzmann transport, 4 runs (12 atoms): from 2 s (9 bands, 98 irreducible k-points) to 5 s (9 bands, 663 irreducible k-points) on 4 vCPUs (Intel Xeon), summing to 13 s.", "Together these used 65 vCPU-minutes."]}}